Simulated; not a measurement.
{"formula": "BaPdBi", "space_group": "P6_3/mmc", "property": "electric field gradients and quadrupole couplings", "method": {"name": "r²SCAN+rVV10", "program": "our DFT code", "known_error": "In our tests on 74 crystals, 83 quadrupole couplings of various elements lay typically 10% from the measured ones, and within 25% four times in five, though small ones can be far off."}, "notes": ["The gradients are for atoms at rest. Vzz is the tensor's principal value of largest size. A coupling is the size of eQVzz/h, for the isotope's tabulated quadrupole moment Q (Stone, IAEA, INDC(NDS)-0833, 2021, and for Bi arXiv:2503.19488). The gradients are calculated with harder PAW data than usual, which can change the gradients at elements other than Bi by about a tenth.", "Spin–orbit coupling is left out, which can move the gradients at and beside Bi. In our tests it moved some heavy elements' by next to nothing, and Bi's in Bi₂Se₃ by over half.", "The gradient at Pd is what is left of large parts that cancel. In our repeats of gradients over 0.3 × 10²¹ V/m² that passed our other checks, our DFT code's and VASP's sizes differed by over a quarter at 3 of 36 sites of Pd and 12 of 55 of Pt."], "caution": "Some of these results are doubtful; see the notes after them.", "values": {"sites": {"Ba": {"Vzz_1e21_V_per_m2": -3.89, "asymmetry": 0.0, "isotope": "137Ba", "quadrupole_coupling_size_MHz": 22.2, "highest_NQR_line_MHz": 11.1}, "Pd": {"Vzz_1e21_V_per_m2": 2.75, "asymmetry": 0.0, "isotope": "105Pd", "quadrupole_coupling_size_MHz": 43.9, "highest_NQR_line_MHz": 13.2}, "Bi": {"Vzz_1e21_V_per_m2": -42.2, "asymmetry": 0.0, "Vzz_axis": "along c", "isotope": "209Bi", "quadrupole_coupling_size_MHz": 430, "highest_NQR_line_MHz": 71.7}}}, "structure": {"cell": {"a": 4.7, "c": 9.783}, "sites": [["Ba", "2a", 0, 0, 0], ["Pd", "2c", "1/3", "2/3", 0.25], ["Bi", "2d", "1/3", "2/3", 0.75]], "relaxed_in": "r²SCAN+rVV10", "starting_structure": "a calculated one from the Alexandria database"}, "ground_state": {"method": "r²SCAN+rVV10", "program": "our DFT code", "energy_above_hull_meV_per_atom": 6, "magnetic_order": "none"}, "notes_on_the_results": {"notes": ["By Löwdin's projections, Bi's p orbital along the axis of Vzz holds 1.37 electrons, and the two across it 1.14 each on average. These counts move charge from anions to cations, so they compare only between sites with like neighbours, and to about 0.03 electron. In our tests such counts followed large changes of a gradient, but not always those of about 10%.", "At Ba and Pd, a coarser mesh of k-points may change the gradient by up to a quarter, or by 0.04 × 10²¹ V/m² where it is small.", "The remaining notes are on the crystal's structure and ground state.", "The crystal lies 6 meV per atom above another structure of this formula, one built by analogy with a form of BaPdAs, in space group P-6m2."]}, "run_times": {"this_property": ["Our DFT code, r²SCAN+rVV10 single point with electric field gradients (6 atoms, 2,700 k-points, 800 eV cutoff): 34 s on 16 vCPUs (AMD EPYC).", "Our DFT code, r²SCAN+rVV10 single point with electric field gradients (6 atoms, 1,372 k-points, 800 eV cutoff): 56 s on 4 vCPUs (AMD EPYC).", "Our DFT code, r²SCAN+rVV10 single point (6 atoms, 605 k-points): 16 s on 4 vCPUs (AMD EPYC).", "Together these used 14 vCPU-minutes."]}}